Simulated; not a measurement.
{"formula": "SrCu3Si", "space_group": "Imma", "property": "plasma frequency and Fermi velocity", "method": {"name": "r²SCAN", "program": "The DFT code and BoltzTraP2 26.3.1", "known_error": "In our tests on 28 metals, its plasma frequencies missed the measured ones by 13% in the median and were mostly too high, most of all in the magnets Fe and FeSn, at 1.7 and 2.6 times the measured."}, "notes": ["BoltzTraP2 interpolated the bands from 531 irreducible k-points. The sums over the Fermi surface are at 300 K, without spin–orbit coupling. The plasma frequency is Drude's, unscreened. All electrons are taken to have one mean free path λ, which isn't calculated. Correlations that make electrons heavier are left out."], "structure": {"cell": {"a": 5.437, "b": 8.929, "c": 7.421}, "sites": [["Sr", "4e", 0, 0.25, 0.4258], ["Cu", "4e", 0, 0.25, 0.8816], ["Cu", "8g", 0.25, 0.5494, 0.25], ["Si", "4a", 0, 0, 0]], "relaxed_in": "r²SCAN", "starting_structure": "a calculated one from the Alexandria database"}, "values": {"plasma_frequency_eV": 3.81, "rms_fermi_velocity_1e5_m_per_s": 5.63, "resistivity_times_mean_free_path_1e-16_ohm_m2": 20.3, "lowest_plasma_frequency_eV": 3.47, "highest_plasma_frequency_eV": 4.35, "resistivity_times_mean_free_path_along_best_axis_1e-16_ohm_m2": 16.4, "resistivity_times_mean_free_path_along_worst_axis_1e-16_ohm_m2": 23.2}, "ground_state": {"method": "r²SCAN", "program": "dft", "energy_above_hull_meV_per_atom": 63, "magnetic_order": "none"}, "notes_on_the_results": {"notes": ["The plasma frequency is 4.35 eV along b, 3.53 along a and 3.47 along c, with a root mean square of 3.81. On their own k-mesh, these sums have 0.32 states per eV and atom at the Fermi level.", "The resistivity times λ is 16.4 × 10⁻¹⁶ Ω m² along b, 22.7 along c and 23.2 along a, with a harmonic mean of 20.3."]}, "run_times": {"this_property": ["r²SCAN single point with band energies, 5 runs (10 atoms, 288 k-points): from 12 s (bands at 89 k-points) to 44 s (bands at 531 k-points) on 16 vCPUs, summing to 2.2 min.", "BoltzTraP2, band interpolation and Boltzmann transport, 3 runs (10 atoms, 5 bands): from 4 s (89 irreducible k-points) to 6 s (531 irreducible k-points) on 4 vCPUs (Intel Xeon), summing to 15 s.", "Together these used 36 vCPU-minutes."]}}